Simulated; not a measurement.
{"formula": "CsAuAmSe3", "space_group": "Cmcm", "property": "Mössbauer parameters", "of": {"nucleus": "197Au"}, "method": {"name": "r²SCAN+rVV10", "program": "dft", "known_error": "Those of linear gold(I) were 11 to 38% too small, and those of square-planar gold(III) up to 1.9 mm/s off, most of all where the measured one is near zero. These runs use the DFT code's usual PAW data, as the ground state did."}, "notes": ["The hyperfine field rests on the calculated magnetic order, leaves out its orbital and dipolar parts, which can be as large, and isn't given as a value. It has hardly been tested at this nucleus, and may be several times off.", "Spin–orbit coupling is left out, which can move the gradients at and beside Au and Am. In our tests it moved some heavy elements' by next to nothing, and Bi's in Bi₂Se₃ by over half.", "The gradients are those of the magnetic state, whose order, uneven filling of the orbitals or slight distortion can give a site a gradient or an asymmetry that the structure's symmetry forbids.", "The remaining notes are on the crystal's structure and ground state.", "Nearly all the compounds of Am from which the hull is built are copies of like elements' compounds, so a missing competing phase is likelier than usual.", "A partly filled 5f shell has several states in r²SCAN, and a calculation can end in one that is up to 0.1 eV per atom above the lowest, with another gap and another ranking of the magnetic orders. In our tests against measurement, r²SCAN bound trivalent americium too weakly, by about 0.8 eV for each Am atom, and tetravalent by 0.4. So it can make americium divalent where it really isn't.", "The ground state's moments on americium are the spins alone, without the orbital moments that spin–orbit coupling brings. In trivalent americium, the usual kind, the orbital moment cancels the spin, so americium may really have no moment.", "r²SCAN puts the filled 5f levels of americium too high and the empty ones too low, which can close a gap.", "r²SCAN+rVV10 can give a metal moments that are too large, or that the real one lacks, and can choose the wrong order."], "caution": "The crystal's structure or ground state is in some doubt; see the notes after the results.", "values": {"sites": {"Au": {"isomer_shift_mm_per_s": null, "quadrupole_splitting_mm_per_s": -1.12, "Vzz_1e21_V_per_m2": -10.6, "asymmetry": 0.03, "Vzz_axis": "along c", "contact_hyperfine_field_T": null}}}, "structure": {"cell": {"a": 4.206, "b": 15.74, "c": 10.769}, "sites": [["Cs", "4c", 0, 0.2555, 0.25], ["Au", "4c", 0, 0.5483, 0.25], ["Am", "4a", 0, 0, 0], ["Se", "4c", 0, 0.9411, 0.25], ["Se", "8f", 0, 0.3777, 0.5418]], "relaxed_in": "r²SCAN+rVV10", "starting_structure": "a guess, made by putting other elements into another crystal's structure, with its cell estimated from like compounds, by learned potentials and a fit to DFT's volumes"}, "ground_state": {"method": "r²SCAN+rVV10", "program": "dft", "energy_above_hull_meV_per_atom": 35, "magnetic_order": "antiferromagnetic", "kind_of_order_is_decided_in_this_method": false}, "notes_on_the_results": {"notes": ["The parameters are for atoms at rest. Velocities are for the γ ray of 77.3 keV. The splitting has the sign of eQVzz, for the ground level's tabulated quadrupole moment Q of +547 mb (Stone, IAEA, INDC(NDS)-0833, 2021).", "At Au the isomer shift comes out as −0.33 mm/s.", "At Au the calculation gives a contact hyperfine field of size 28.8 T.", "By Löwdin's projections in the DFT code, Au's d orbitals hold 9.62 electrons, and dxy + dx²−y² − (dxz + dyz)/2 − dz² is +0.10, with z along the axis of Vzz. These counts move charge from anions to cations, so they compare only between sites with like neighbours, and to about 0.03 electron. A positive imbalance makes Vzz more positive, but uneven p orbitals, which aren't counted, often outweigh it.", "The isomer shift is against a source in Pt, from the density at the nucleus by a straight line that is fitted to the measured shifts of 12 sites. It misses those by nearly a fifth of their range, so the shift isn't given as a value.", "The remaining notes are on the crystal's structure and ground state.", "The magnetic order is undecided, since the lowest states are too close to rank with confidence."]}, "run_times": {"this_property": ["r²SCAN+rVV10 single point with electric field gradients (24 atoms, 264 k-points, spin-polarised): 4.0 min on 16 vCPUs (Intel Xeon).", "r²SCAN+rVV10 single point with electric field gradients on a coarser k-mesh as a check (24 atoms, 144 k-points, spin-polarised): 2.6 min on 16 vCPUs (Intel Xeon).", "r²SCAN+rVV10 single point (24 atoms, 144 k-points, spin-polarised): 6.7 min on 16 vCPUs (Intel Xeon).", "Together these used 3.5 vCPU-hours."]}}